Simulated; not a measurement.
{"formula": "YPdPt2Ge2", "space_group": "P-3m1", "property": "electric field gradients and quadrupole couplings", "method": {"name": "r²SCAN", "program": "our DFT code", "known_error": "These runs use's own PAW data, which differ from the ground state's."}, "notes": ["The gradients are for atoms at rest. Vzz is the tensor's principal value of largest size. A coupling is the size of eQVzz/h, for the isotope's tabulated quadrupole moment Q (Stone, IAEA, INDC(NDS)-0833, 2021).", "Spin–orbit coupling is left out, which can move the gradients at and beside Pt. In our tests it moved some heavy elements' by next to nothing, and Bi's in Bi₂Se₃ by over half.", "We haven't compared a gradient at Pt with measurement, so the known error doesn't cover it."], "caution": "Some of these results are doubtful; see the notes after them.", "structure": {"cell": {"a": 4.277, "c": 6.694}, "sites": [["Y", "1a", 0, 0, 0], ["Pd", "1b", 0, 0, 0.5], ["Pt", "2d", "1/3", "2/3", 0.2887], ["Ge", "2d", "1/3", "2/3", 0.6975]], "relaxed_in": "r²SCAN", "starting_structure": "a calculated one from the Alexandria database"}, "values": {"sites": {"Y": {"Vzz_1e21_V_per_m2": -1.66, "asymmetry": 0.0}, "Pd": {"Vzz_1e21_V_per_m2": 2.38, "asymmetry": 0.0, "isotope": "105Pd", "quadrupole_coupling_size_MHz": 38.0, "highest_NQR_line_MHz": 11.4}, "Pt": {"Vzz_1e21_V_per_m2": 6.6, "asymmetry": 0.0, "Vzz_axis": "along c (towards a neighbouring Ge)"}, "Ge": {"Vzz_1e21_V_per_m2": 10.3, "asymmetry": 0.0, "isotope": "73Ge", "quadrupole_coupling_size_MHz": 49.0, "highest_NQR_line_MHz": 8.16}}}, "ground_state": {"method": "r²SCAN", "program": "our DFT code", "energy_above_hull_meV_per_atom": 29, "magnetic_order": "none"}, "notes_on_the_results": {"notes": ["By Löwdin's projections in our DFT code, Pt's d orbitals hold 8.97 electrons, and dxy + dx²−y² − (dxz + dyz)/2 − dz² is −0.08, with z along the axis of Vzz. These counts move charge from anions to cations, so they compare only between sites with like neighbours, and to about 0.03 electron. A positive imbalance makes Vzz more positive, but uneven p orbitals, which aren't counted, often outweigh it.", "The gradient at Pd and Pt is what is left of large parts that cancel. In our repeats of gradients over 0.3 × 10²¹ V/m² that passed our other checks, our DFT code's and VASP's sizes differed by over a quarter at 3 of 36 sites of Pd.", "At Y, Pd and Ge, a coarser mesh of k-points may change the gradient by up to a quarter, or by 0.04 × 10²¹ V/m² where it is small."]}, "run_times": {"this_property": ["Our DFT code, r²SCAN single point with electric field gradients (6 atoms, 4,356 k-points): 1.9 min on 4 vCPUs (Intel Xeon).", "Our DFT code, r²SCAN single point with electric field gradients on a coarser k-mesh as a check (6 atoms, 2,250 k-points): 47 s on 4 vCPUs (Intel Xeon).", "Our DFT code, r²SCAN single point (6 atoms, 972 k-points): 17 s on 4 vCPUs (AMD EPYC).", "Together these used 12 vCPU-minutes."]}}